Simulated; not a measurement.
{"formula": "CaY3In2", "space_group": "Pmma", "property": "surface energy and work function", "of": {"face": "(1 0 0)", "terminations": ["Y2In2, with CaY at 1.71 Å beneath it as cut", "CaY, with Y2In2 at 1.71 Å beneath it as cut"]}, "method": {"name": "r²SCAN on a slab", "program": "dft", "known_error": "In our r²SCAN tests on four faces of Fe and Ni, work functions were 0.25 to 1.0 eV too low, and Fe's mean surface energy matched measurement; other magnets' are untested."}, "notes": ["The slab was started in the crystal's magnetic order, and no other was tried at the face.", "The surface stress is rough: in our test on one face of a metal, it went from 0.8 to 1.9 N/m with the mesh and the thickness.", "The moments are sizes, for each element's outermost atoms, however deep those lie. Each is within a sphere whose radius is about 0.4 of its atom's shortest bond, so a change in that bond at the face changes the value by that alone.", "The cut breaks 13.8 Y–In (3.41 to 3.55 Å), 7.9 Y–Y (3.41 to 3.56 Å), 5.9 Ca–In (3.56 to 3.59 Å), 5.9 Ca–Y (3.55 Å) and 2.0 Ca–Ca (3.41 Å) bonds per nm², for the two new faces together.", "The slab's two sides differ, so its energy and stress are their means, and any pair of numbers is in the order of the terminations.", "The slab is bare and stoichiometric. A learned potential (PET-OMat) chose its cut and starting positions, from which r²SCAN relaxed it, with its middle held. A reconstruction may have been missed, and no other thickness was tried.", "The remaining notes are on the crystal's structure and ground state.", "r²SCAN can give a metal moments that are too large, or that the real one lacks, and can choose the wrong order."], "structure": {"cell": {"a": 6.824, "b": 5.386, "c": 9.388}, "sites": [["Ca", "2a", 0, 0, 0], ["Y", "2d", 0, 0.5, 0.5], ["Y", "2e", 0.25, 0, 0.3315], ["Y", "2f", 0.25, 0.5, 0.8324], ["In", "2e", 0.25, 0, 0.663], ["In", "2f", 0.25, 0.5, 0.1681]], "relaxed_in": "r²SCAN", "starting_structure": "a calculated one from the Alexandria database", "slab": {"atoms": 48, "thickness_A": 13.6, "surface_cell": {"a": 5.39, "b": 18.78, "gamma": 90.0}}}, "values": {"mean_surface_energy_J_per_m2": 0.99, "work_function_eV": [3.66, 2.33], "mean_tensile_surface_stress_averaged_over_directions_N_per_m": 0.9, "outer_atoms_move_out_from_slab_middle_A": [{"Y": -0.09, "In": -0.23}, {"Ca": 0.15, "Y": -0.11}], "moment_within_spheres_of_topmost_atoms_μB": [{"Y": 0.01}, {"Y": 0.45}], "their_moment_within_spheres_in_the_crystal_μB": [{"Y": 0.1}, {"Y": 0.37}]}, "ground_state": {"method": "r²SCAN", "program": "dft", "energy_above_hull_meV_per_atom": 0, "magnetic_order": "antiferromagnetic"}, "notes_on_the_results": {"notes": ["Another cut of this face gives 1.02 J/m², as the mean of its two sides."]}, "run_times": {"this_property": ["The learned potential PET-OMat, first guess at the structure, which DFT may not use (24 atoms): 7 s on 4 vCPUs (AMD EPYC).", "The learned potential PET-OMat, screening and relaxations of candidate slabs, 3 runs (at most 96 atoms): from 43 s (1 face) to 4.1 min (14 faces) on 16 vCPUs (Intel Xeon), summing to 5.9 min.", "r²SCAN relaxation in a fixed cell, 8 runs (spin-polarised, cell with vacuum): from 90 s (24 atoms, 42 k-points, 5 steps) to 38 min (96 atoms, 6 k-points, 13 steps) on 16 vCPUs, summing to 74 min.", "r²SCAN single point, 8 runs (spin-polarised): from 81 s (24 atoms, 330 k-points) to 28 min (96 atoms, 15 k-points, cell with vacuum) on 16 vCPUs, summing to 70 min.", "Together these used 40 vCPU-hours.", "These runs were for 5 cuts of its faces together."]}}